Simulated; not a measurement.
{"formula": "Nb4OTe9I4", "space_group": "C2/c", "property": "refractive index and optical absorption", "method": {"name": "r²SCAN+rVV10 by independent particles, moved to HSE06's gap, without excitons, local fields, phonons or spin–orbit coupling", "program": "dft", "known_error": "In our tests on 54 crystals with direct gaps over 1.2 eV, it missed the refractive index measured below the gap by 3% on average, while Abbe numbers were about a quarter too high, and absorption near the edge was often only half the measured."}, "notes": ["The onsets share the error of HSE06's gap. We have no test on such crystals, and in our tests on other compounds of early transition metals HSE06 was usually wider than the measured gap, mostly an edge of absorption, by 0.4 to 1.0 eV.", "Coordinates of k are in the reciprocal axes of the conventional cell."], "caution": "The crystal's structure or ground state is in some doubt; see the notes after the results.", "values": {"refractive_index_at_long_wavelengths": 3.19, "electronic_permittivity": 10.2, "refractive_index_at_589_nm": 3.99, "refractive_index_at_589_nm_by_polarisation": {"nearly perpendicular to the ab plane": 3.57, "at 3° from a": 3.93, "along b": 4.52}, "birefringence_at_long_wavelengths": 0.313, "birefringence_at_589_nm": 0.948, "abbe_number": null, "onset_of_direct_absorption_at_1_per_μm_eV": 1.29, "onset_above_band_gap_eV": 0.35, "onset_of_direct_absorption_at_10_per_μm_eV": 2.01, "direct_absorption_at_589_nm_per_μm": 14, "efficiency_of_an_ideal_solar_cell_0.5_μm_thick_by_direct_absorption_percent": 23.1}, "structure": {"cell": {"a": 22.28, "b": 6.233, "c": 20.093, "beta": 122.67}, "sites": [["Nb", "8f", 0.0631, 0.0646, 0.3571], ["Nb", "8f", 0.0797, 0.3052, 0.236], ["O", "4e", 0, 0.2468, 0.25], ["Te", "4e", 0, 0.7034, 0.25], ["Te", "8f", 0.0253, 0.363, 0.4329], ["Te", "8f", 0.0558, -0.0021, 0.6231], ["Te", "8f", 0.1726, 0.3679, 0.4054], ["Te", "8f", 0.181, -0.0042, 0.8365], ["I", "8f", 0.1428, 0.1863, 0.9964], ["I", "8f", 0.1743, 0.4357, 0.7189]], "relaxed_in": "r²SCAN+rVV10", "starting_structure": "a calculated one from the Materials Project"}, "ground_state": {"method": "r²SCAN+rVV10", "program": "dft", "energy_above_hull_meV_per_atom": 11, "magnetic_order": "none"}, "notes_on_the_results": {"notes": ["Every transition is moved up by 0.53 eV, which makes the least direct gap 1.00 eV, as in HSE06. The band gap in HSE06 is 0.94 eV, and without phonons nothing is absorbed between the two.", "The transition across r²SCAN+rVV10's least direct gap, at a point near k = (0.11, 0, 0.17), is forbidden or nearly so: its Kane energy 2|p|²/m is under 0.01 eV. The first transition at that point whose mean Kane energy is 1 eV or more lies 2.06 eV higher.", "Some polarisation reaches 1 per μm at 1.24 eV, and at 1.77 eV all of them do, a spread of 0.52 eV. The first polarisation lies at 5° from a and the last along b, 90° apart.", "Up to 8 eV, the mean ε₂, smoothed by 0.1 eV, has a peak of 13 at 3.6 eV.", "Light of 589 nm lies above the direct gap, so the index there is the real part of a complex one, which we haven't tested and which can change fast with the wavelength. The mean index doesn't rise from 656 nm to 486, where it is 3.72 and 3.30, so it has no Abbe number.", "Sunlight (AM1.5G) offers 51.6 mA/cm² above the band gap of 0.94 eV, of which a film 500 nm thick on a mirror, with no reflection at its front, absorbs 39.2 by direct transitions. With only the radiative loss of a perfect absorber with that gap, a film's efficiency would be 23.1%. That is as uncertain as the absorption near the edge.", "The shift exceeds the gap that it corrects, so the strength of the absorption near the edge is uncertain. Local fields would lower the index and the absorption most for light polarised perpendicular to its chains. If p, d or f levels of Te and I form a band edge, spin–orbit coupling mixes them, which can brighten a weak or forbidden transition, though not one that parity forbids, and can shrink the spread between polarisations.", "The remaining notes are on the crystal's structure and ground state.", "The ground state's band edges weren't searched for again with spin–orbit coupling, so its gap with that may be too wide.", "In r²SCAN+rVV10, a gap as narrow as this crystal's is often half the real one, or less."]}, "run_times": {"this_property": ["HSE06 single point with band energies (36 atoms, 5 k-points, bands at 8 k-points): 87 s on 32 vCPUs (AMD EPYC).", "HSE06 single point (36 atoms, 5 k-points): 32 s on 32 vCPUs (Intel Xeon).", "r²SCAN+rVV10 single point with independent-particle optics (36 atoms, 36 k-points, 512 bands, k·p interpolation between the k-points): 2.0 min on 16 vCPUs (AMD EPYC).", "r²SCAN+rVV10 single point with independent-particle optics (36 atoms, 36 k-points, 1 k-point for the optics, 87 empty bands): 95 s on 16 vCPUs (AMD EPYC).", "Together these used 2.0 vCPU-hours."]}}